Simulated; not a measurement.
{"formula": "K2(OH)Br", "space_group": "P2_1/m", "property": "point defect", "of": {"defect": "Cl on O's site"}, "method": {"name": "r²SCAN supercell at one k-point, searched from several starting structures in PBEsol, relaxed in VASP, given its energies by single points in our DFT code, corrected for its size, and set against HSE06's band edges", "program": "VASP 6.6.1 for the supercells' structures, with our DFT code for their energies, our DFT code for the band edges and the permittivity, and pydefect 0.10.1 for the correction", "known_error": "Twenty donors' levels were 0.15 eV from measured ones on average, but the seven deeper than 0.1 eV were 0.4 off and the worst 1.4; formation energies were 0.5 eV off for Schottky and Frenkel pairs, nearly all in halides, and a like calculation of neutral oxygen vacancies was 0.8 eV off. All those tests but the oxygen vacancies' had VASP's energies for the supercells, and not our DFT code's. The cells weren't relaxed again in our DFT code, which would usually change the energies only slightly. A capture's relaxation and emission peak are more sensitive to that."}, "notes": ["Charges from +1 to −1 were calculated, in a supercell of 50 atoms whose images lie 10.0 Å apart. There, at one mean-value k-point, away from Γ, VASP relaxed 13 defect structures with PBEsol, and then, with r²SCAN, the best at each charge that the defect held. A relaxation stops, often at its first step in the second functional, once it is predicted to gain under 4 meV more in the first or 8 meV in the second, and that gain is counted. One that runs out of steps may have up to 50 meV left. The size correction (after Kumagai and Oba) uses a static permittivity of 5.4 to 6.2 by axis.", "The remaining notes are on the crystal's structure and ground state.", "The gap in r²SCAN is typically 20 to 30% too narrow, by our tests."], "caution": "Some of these results are doubtful; see the notes after them.", "structure": {"cell": {"a": 6.71, "b": 4.248, "c": 8.47, "beta": 108.15}, "sites": [["K", "2e", 0.205, 0.25, 0.3818], ["K", "2e", 0.2098, 0.25, 0.966], ["O", "2e", 0.8135, 0.25, 0.8281], ["H", "2e", 0.6622, 0.25, 0.7887], ["Br", "2e", 0.6784, 0.25, 0.3]], "relaxed_in": "r²SCAN", "starting_structure": "a calculated one from the Materials Project"}, "values": {"host_band_gap_eV": 5.17, "stable_charges": [1, 0, -1], "transition_levels": [{"charges": "+1/0", "above_valence_band_eV": 3.41, "below_conduction_band_eV": 1.76}, {"charges": "0/-1", "above_valence_band_eV": 3.65, "below_conduction_band_eV": 1.52}], "formation_energy_with_fermi_level_at_valence_band_top_eV": {"+1": 0.1, "0": 3.51, "-1": 7.16}, "formation_energy_with_fermi_level_in_mid_gap_eV": 2.69, "growth_for_these_energies": {"favours_the_defect": "most", "chemical_potentials_from_elements_at_0_K_eV": {"Cl": -4.48, "O": -3.61}, "in_equilibrium_with": ["H₂ gas at 1000 K and 1 bar", "solid KOH from the Materials Project", "solid KCl from the Materials Project"]}, "unpaired_electrons": {"+1": 0, "0": 1, "-1": 0}, "capture_of_a_carrier": {"charge_before": 0, "captures": "hole", "zero_phonon_line_eV": 3.41, "relaxation_energy_eV": null, "mean_phonon_energy_meV": null, "huang_rhys_factor": null, "classical_barrier_to_nonradiative_capture_eV": null, "emission_peak_if_radiative_eV": null, "emission_width_at_300_K_eV": null}}, "ground_state": {"method": "r²SCAN", "program": "our DFT code", "energy_above_hull_meV_per_atom": 3, "magnetic_order": "none"}, "notes_on_the_results": {"notes": ["Aligned by the mean electrostatic potential, HSE06's valence-band top lies 0.74 eV below r²SCAN's, and its conduction-band bottom 0.17 eV above r²SCAN's, whose gap is 4.26 eV with the supercell's settings. Unless it is said below, a deep level stays put while those edges move, so its depth changes by that edge's shift.", "The formation energies and levels are from single points in our DFT code with r²SCAN, at the same k-point, on the structures that VASP relaxed: the perfect cell's and the defect's at charges of +1, 0 and −1. The elements' energies are our DFT code's too, as the chemical potentials are. The structures, the spins, the orbitals that decide which states count and the relaxation that follows a capture are VASP's. So are r²SCAN's own gap and band edges above, and the energy by which the perfect crystal traps a carrier, which therefore compares only roughly with the energies here.", "At a charge of +1, it has 1 H at 1.49 Å, where O had 1 H at 0.96 Å, and lies 0.4 Å off the site, and one H atom has moved 1.1 Å away from the defect's site. At a charge of 0, with one unpaired electron and 60% of the atoms' spin on one H, it has 1 H at 2.09 Å and 5 K at 2.92 to 3.05 Å, where O had 1 H at 0.96 Å and 5 K at 2.55 to 2.78 Å, and one H atom has moved 1.3 Å away from the defect's site. At a charge of −1, it has 5 K at 2.84 to 3.32 Å and 1 H at 3.13 Å, where O had 1 H at 0.96 Å and 5 K at 2.55 to 2.78 Å, and lies 0.9 Å off the site, and one H atom has moved 1.8 Å away from the defect's site.", "These energies put the crystal 3 meV per atom above its competing phases of other formulas, which is within the functional's error, so it is taken as level with them, which narrows the chemical potentials' range or fixes them.", "At a charge of 0 the defect can capture a hole from the valence-band top, which frees 3.41 eV. The energy that the atoms then give to phonons is uncertain, since before they move the captured carrier may lie partly in a band, so it isn't given, and nor is what follows from it. Any error in HSE06's gap passes into these energies. The hole is taken from its band's edge, though by this method it first traps itself in this crystal, by 0.96 eV, which would lower the zero-phonon line by as much.", "Br₂, Cl₂, H₂ and O₂ are taken as no richer than at 1000 K and 1 bar, and all else is at 0 K. The supercell's shape and volume were held, and the strain around this Cl reaches its images, so the formation energies may be too high or too low.", "Only the nearest neighbours are listed, so longer bonds may be left out. HSE06 often makes so wide a gap too narrow, by a few tenths of an eV or, in the widest, by over 2 eV, so levels may lie further from one edge or both than is given, and one just inside the true gap may be missed. The edges' error also passes into the formation energies of charged states, and of those with a shallow or localised carrier."]}, "run_times": {"this_property": ["Our DFT code, r²SCAN single point (10 atoms, 36 k-points): 10 s on 4 vCPUs (Intel Xeon).", "Our DFT code, HSE06 single point with band energies (10 atoms, 30 k-points, bands at 3 k-points): 43 s on 16 vCPUs (Intel Xeon).", "Our DFT code, r²SCAN single point with band energies (10 atoms, 96 k-points, bands at 4 k-points): 13 s on 4 vCPUs (Intel Xeon).", "Our DFT code, r²SCAN DFPT Γ-point phonons, permittivity and Born charges with their ground state (10 atoms, 36 k-points, further k-points of its own for the field's response): 19 s on 16 vCPUs (AMD EPYC).", "pydefect, finite-size charge corrections, 13 runs: 1 to 3 s each on 4 vCPUs (AMD EPYC), summing to 25 s.", "Our DFT code, r²SCAN single point, 4 runs (50 atoms, 1 k-point): from 16 s to 37 s (spin-polarised) on 4 vCPUs (Intel Xeon), summing to 97 s.", "Its runs, timed or not, include those on the perfect crystal, and any on an element, but not those behind its hull of competing phases."]}}